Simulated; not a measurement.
{"formula": "ZnC6H2O4N2·2H2O", "space_group": "P-1", "property": "point defect", "of": {"defect": "O vacancy", "site": ["O", "2i", 0.4365, 0.287, 0.1323]}, "method": {"name": "HSE06 supercell at one k-point, with the atoms held where r²SCAN+rVV10 left them after a search in PBEsol, and corrected for its size", "program": "VASP 6.6.1, with our DFT code for the band gap and the permittivities, and pydefect 0.10.1 for the correction", "known_error": "Seven anion vacancies' levels were 0.5 eV from measured ones on average."}, "notes": ["Charges from +2 to −2 were calculated, in a supercell of 84 atoms whose images lie 9.5 Å apart. There, at one mean-value k-point, away from Γ, VASP relaxed 17 defect structures with PBEsol, and then, with r²SCAN+rVV10, the best at each charge that the defect held. A relaxation stops, often at its first step in the second functional, once it is predicted to gain under 4 meV more in the first or 8 meV in the second, and that gain is counted. One that runs out of steps may have up to 50 meV left. The size correction (after Kumagai and Oba) uses a static permittivity of 3.8 to 5.8 by axis. Of three sites it is on the one that is lowest at a charge of 0, by 0.92 and 1.20 eV in PBEsol. Its other charges were started only there, and on another site its levels may differ.", "Only the nearest neighbours are listed, so longer bonds may be left out.", "The remaining notes are on the crystal's structure and ground state.", "The gap in r²SCAN+rVV10 is typically 20 to 30% too narrow, by our tests."], "caution": "Some of these results are doubtful; see the notes after them.", "values": {"host_band_gap_eV": 3.6, "stable_charges": null, "transition_levels": [{"charges": "+2/0", "above_valence_band_eV": null, "below_conduction_band_eV": null}]}, "structure": {"cell": {"a": 4.973, "b": 6.392, "c": 7.007, "alpha": 100.38, "beta": 102.99, "gamma": 112.57}, "sites": [["Zn", "1a", 0, 0, 0], ["C", "2i", 0.0938, 0.8758, 0.3796], ["C", "2i", 0.1058, 0.8575, 0.576], ["C", "2i", 0.2151, 0.7454, 0.247], ["O", "2i", 0.1916, 0.7724, 0.0697], ["O", "2i", 0.3351, 0.6288, 0.3233], ["O", "2i", 0.4365, 0.287, 0.1323], ["N", "2i", 0.0132, 0.9832, 0.695], ["H", "2i", 0.1978, 0.7459, 0.6371], ["H", "2i", 0.4274, 0.436, 0.1912], ["H", "2i", 0.4182, 0.6934, 0.9452]], "relaxed_in": "r²SCAN+rVV10", "starting_structure": "a measured one from the Crystallography Open Database"}, "ground_state": {"method": "r²SCAN+rVV10", "program": "our DFT code", "energy_above_hull_meV_per_atom": 150, "magnetic_order": "none"}, "notes_on_the_results": {"notes": ["VASP then ran HSE06 on two of the defect's structures and on the perfect cell, with the atoms held. Those are the states that were stable in r²SCAN or might become so, and the hybrid hasn't tested any other charge. The valence-band top is the perfect cell's highest level, moved by r²SCAN's step from its k-point to the true top, and the gap of 3.6 eV is HSE06's by our DFT code.", "As the Fermi level rises through the gap, the defect's charge seems to go from +2 to 0. (+2/0) isn't settled: at a charge of +1, its electron might trap itself in so polar a crystal, and no distortion that would trap it was calculated. Whatever that state's energy, the charges +2 and 0 cross 2.27 eV above the valence-band top and 1.33 eV below the conduction-band bottom. The charge of 0 may not be stable at all, since the state at a charge of +1 may lie lower. No negative state was found to be stable in the gap.", "Counting from the valence-band top, the study from r²SCAN+rVV10's energies, in the same gap, has (+2/0) unsettled at 2.10 eV.", "At a charge of 0, its 2 nearest H (at first 0.99 Å away) move about 0.45 Å inwards, and two H have formed a bond of 0.74 Å. At a charge of +2, one H atom nearby moves 2.0 Å away from the site, and then has 1 O at 1.10 Å, while one other H atom moves 1.5 Å away from the site, and 4 atoms have between them formed 2 H–O bonds of 1.02 to 1.10 Å.", "HSE06 often makes so wide a gap too narrow, by a few tenths of an eV or, in the widest, by over 2 eV, so levels may lie further from one edge or both than is given, and one just inside the true gap may be missed.", "The remaining notes are on the crystal's structure and ground state.", "Its volume ends 6% smaller than in the measured structure from which it began. The calculation leaves out thermal and zero-point expansion."]}, "run_times": {"this_property": ["Our DFT code, r²SCAN single point (21 atoms, 60 k-points): 9 s on 4 vCPUs (AMD EPYC).", "Our DFT code, r²SCAN single point (21 atoms, 240 k-points): 13 s on 16 vCPUs (AMD EPYC).", "Our DFT code, r²SCAN single point with band energies, 3 runs (21 atoms, 60 k-points): from 6 s (bands at 30 k-points) to 10 s (bands at 212 k-points) on 16 vCPUs (AMD EPYC), summing to 23 s.", "Our DFT code, HSE06 single point with band energies (21 atoms, 60 k-points, bands at 3 k-points): 54 s on 16 vCPUs (AMD EPYC).", "Our DFT code, r²SCAN single point with band energies (21 atoms, 108 k-points, bands at 4 k-points): 5 s on 16 vCPUs (AMD EPYC).", "Our DFT code, r²SCAN DFPT Γ-point phonons, permittivity and Born charges with their ground state (21 atoms, 96 k-points, further k-points of its own for the field's response): 80 s on 16 vCPUs (Intel Xeon).", "pydefect, finite-size charge corrections, 13 runs: 2 to 4 s each on 4 vCPUs (AMD EPYC), summing to 33 s.", "Its runs, timed or not, include those on the perfect crystal, and the semilocal search for the defect's structures."]}}